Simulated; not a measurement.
{"fragment": "Co(PF3)2", "formula": "CoP2F6", "face": "Co(0001)", "about": "Part of a network of reactions for the thermal atomic layer deposition of Co on itself. The slab was cut from the crystal at rev-vdW-DF2's lattice (a = 2.478, c = 4.003 Å), and is 6.0 Å thick, with its lowest 50% of atoms held. It's a magnet in rev-vdW-DF2, with up to 1.7 μB on an atom, and the learned potentials that proposed its structures take no spin. In rev-vdW-DF2's tests of this slab with Cl, CO and an adatom, a finer k-mesh than the energies' moved an energy of adsorption by up to 0.02 eV (1.2%), a wider cell (where the site was the same) by 0.01 eV (0.7%), and more held layers by 0.02 eV (0.9%), where the percentages are of those energies' mean size. r²SCAN+rVV10 makes the clean slab a stronger magnet than rev-vdW-DF2 does (1.80 μB an atom against 1.67), and can stand apart on it: counted from CH₄ and H₂, it puts a C atom 0.67 eV higher, against at most 0.13 on the pure metals without spin.", "method": "Plane-wave PAW DFT. rev-vdW-DF2 made the structures and vibrations, from starts that learned potentials proposed, and r²SCAN+rVV10, optB88-vdW and RPBE are single points on those structures. optB88-vdW is close kin to rev-vdW-DF2, so their agreement shows little, and RPBE has no dispersion, so it binds large fragments too weakly. A star marks what is adsorbed. Each fragment is alone in its cell on a clean face, where a film that grows is crowded and rough. Energies are electronic, with no zero-point energy unless they say so. The slab is Co64, with its lowest 32 atoms held, in a cell of 0.85 nm² by 25 Å, with a dipole correction. Its k-mesh is 2×2 shifted for structures and 3×3 shifted for energies, which are extrapolated from a Gaussian smearing of 0.2 eV. Each energy had a search for lower electronic states. rev-vdW-DF2's also tested for a magnet, and the other methods have spin only where it found one. Free molecules and solids were relaxed in rev-vdW-DF2 too, in cells and meshes of their own, and each method has one cutoff for them and the slab. Atoms count as bonded within 1.22 times the sum of their covalent radii plus 0.1 Å, and hollows of different stacking aren't told apart. Wavenumbers are with the slab held still, so by the reduced mass the stretch of a bond to one of its atoms is too low, by up to about half where that atom is much the lighter.", "search": "The learned potential PET-MAD relaxed 112 starts, which were made by docking it at random sites. It then tried 96 changes to the lowest. Another learned potential relaxed 144 more starts. DFT relaxed 6 of the proposed structures.", "known_errors": ["Against 9 binding energies of H, O and small molecules on Ru, Rh and Ir, derived from measurements, the mean absolute error was 0.33 eV (29% of the mean size) in rev-vdW-DF2, 0.49 (43%) in r²SCAN+rVV10, 0.33 (29%) in optB88-vdW and 0.29 (25%) in RPBE. In rev-vdW-DF2, all of them were too strong. RPBE's error is mostly that of NH₃ and two alkanes, which it binds too weakly or not at all. In rev-vdW-DF2, 7 differences between them of over 0.2 eV (0.61 on average) were 25% off, and 100% had the right sign. So rev-vdW-DF2 missed our pass mark (0.2 eV and 25%, with differences under 50% off and 85% right in sign). Trends between faces are barely tested. No measured case had a halogen, a precursor or a large ligand, or was on Mo or a compound.", "In all 26 whole reactions that were checked against tabulated enthalpies (of metal halides, carbonyls and RuO₄), all four methods put the way from the gaseous precursor to the film too far uphill, by a mean 1.6 to 1.9 eV a molecule (47% to 57% of the mean size). Their spread doesn't show this error, and how it's shared among the steps is unknown.", "A random 75 early fragments were searched again, about three times as hard and from another seed. In rev-vdW-DF2 that found a state over 0.1 eV lower (3% of a mean formation energy) in 6 of them, by at most 0.8 eV. The larger ones among them had had about 50 to 65 starts on PET-MAD, where later ones have 112."], "first_starts_that_became_something_else_on_PET-MAD": {"Co(PF2)(PF3)* + F*": 32, "Co(PF2)F(PF3)*": 12, "Co(PF2)2* + 2 F*": 5, "Co(PF2)2F* + F*": 3, "others": 5}, "formation_energy_eV": {"reaction": "Co(solid) + 6 HF(g) + 2 PH3(g) → Co(PF3)2* + 6 H2(g)", "rev-vdW-DF2": -4.56, "r²SCAN+rVV10": -5.15, "optB88-vdW": -4.88, "RPBE": -2.28, "range": "2.87 eV, 68% of their mean size (0.59 eV without RPBE)", "signs": "agree"}, "in_rev-vdW-DF2": {"bonded": "Co to 3 Co; P to 1 Co (×2)", "bonds_to_the_slab_Å": {"Co1–Co(s)": [2.22, 2.23, 2.31], "P3–Co(s)": [2.05], "P7–Co(s)": [2.05]}, "own_bonds_Å": {"F2–P3": 1.59, "P3–F4": 1.58, "P3–F5": 1.65, "F6–P7": 1.65, "P7–F8": 1.59, "P7–F9": 1.58}, "bader_charge_e": -0.09, "bader_charges_e": {"Co1": 0.32, "F2": -0.8, "P3": 2.2, "F4": -0.8, "F5": -0.8, "F6": -0.8, "P7": 2.19, "F8": -0.8, "F9": -0.8}, "work_function_eV": {"clean": 5.21, "with_it": 5.18}, "d_band_centre_of_the_bonded_atoms_when_clean_eV": -1.39, "moment_of_the_cell_μB": {"clean": 106.89, "with_it": 106.9}, "largest_move_of_a_slab_atom_Å": 0.13, "wavenumbers_cm-1": "29 41 46 53 61 78 98 129 177 179 186 187 198 199 239 335 336 344 345 474 487 629 658 779 787 800 823", "poses_and_their_eV_above_it_on_the_structures_mesh": [["Co to 3 Co; P to 1 Co (×2)", 0.0], ["Co to 4 Co; P to 1 Co (×2)", 0.09], ["Co to 3 Co; P to 1 Co; P to 2 Co", 0.16], ["Co to 3 Co; P to 2 Co; P to 1 Co", 0.16], ["Co to 3 Co", 0.37]], "structure_Å": "Co1 0.00 0.00 1.68; F2 -2.16 2.86 2.93; P3 -2.66 1.57 2.17; F4 -3.98 1.35 3.02; F5 -1.75 0.54 3.09; F6 0.18 -1.83 3.12; P7 -0.33 -3.07 2.17; F8 -1.75 -3.18 2.87; F9 0.39 -4.19 3.03; Co(s) -1.39 -0.77 0.00; Co(s) 1.19 -0.79 -0.02; Co(s) -0.12 1.47 0.00; Co(s) -2.62 1.41 0.13; Co(s) -0.13 -2.92 0.13"}, "notes_on_the_results": {"doubts": ["It has a ligand that touches its Co only by another atom than the usual P, which is 3.13 Å away.", "It has a ligand that touches its Co only by another atom than the usual P, which is 3.13 Å away."]}, "run_times": ["a search for a fragment's poses with the learned potential PET-MAD (73 atoms): 817 s on 16 vCPUs (Intel Xeon).", "relaxations with a learned potential, and not DFT (73 atoms): 28 s on one shared H100.", "rev-vdW-DF2 relaxation of a slab, 7 runs (64 to 73 atoms): 82 to 450 s each on 16 vCPUs (AMD EPYC, Intel Xeon).", "rev-vdW-DF2 single point on a slab, with a search for lower electronic states, 4 runs (64 to 73 atoms): 125 to 431 s each on 16 vCPUs (AMD EPYC, Intel Xeon).", "r²SCAN+rVV10 single point on a slab, with a search for lower electronic states, 2 runs (64 to 73 atoms): 301 to 378 s each on 16 vCPUs (AMD EPYC).", "optB88-vdW single point on a slab, with a search for lower electronic states, 2 runs (64 to 73 atoms): 136 to 268 s each on 16 vCPUs (AMD EPYC).", "RPBE single point on a slab, with a search for lower electronic states, 2 runs (64 to 73 atoms): 103 to 201 s each on 16 vCPUs (AMD EPYC, Intel Xeon).", "rev-vdW-DF2 force constants of an adsorbate by finite differences in the DFT code, 2 runs (73 atoms): 723 to 865 s each on 16 vCPUs (AMD EPYC, Intel Xeon)."]}